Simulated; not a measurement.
{"series": "Ions by the loss of X from Sn(SiMe3)X3, in the gas", "what_changes": "the ligand X", "about": "These values are gathered from the members' own records, and the series may have further members that aren't given here. A pair of members is compared in the methods that have both. The methods disagree on it if two put it in opposite orders, each by more than any stated margin, and it's otherwise too close to tell if one is within that margin. Signs are counted likewise. A percentage is null where the mean size is within the margin. Agreement between methods doesn't show that they're right.", "quantities": [{"quantity": "the threshold at 0 K of dissociative attachment, with the electron on what is lost, in eV", "methods_and_checks": ["A threshold is the least energy that an electron has to bring for the parts at rest, with no barrier or resonance calculated, and a negative one means that the step gives out energy. Single points in PySCF, in a triple-zeta basis with diffuse functions (quadruple zeta for CCSD(T)), on ωB97X-D3(BJ) structures, with a shared spin–orbit shift and, unless the value is vertical, zero-point energy. A member may never have been made. Each ion has the lowest form that any start reached. Other isomers weren't searched for, and may lie lower. Thresholds of attachment aren't checked against measurements."], "members": [{"member": "e⁻ + SnH3(SiMe3) → SnH2(SiMe3) + H⁻ (X = H)", "ωB97M-V": 2.36, "PBE0-D3(BJ)": 2.42, "r²SCAN-D4": 2.33, "B2GP-PLYP-D3(BJ)": 2.52, "CCSD(T)": 2.4}, {"member": "e⁻ + SnMe3(SiMe3) → SnMe2(SiMe3) + CH3⁻ (X = Me)", "ωB97M-V": 2.84, "PBE0-D3(BJ)": 2.86, "r²SCAN-D4": 2.72, "B2GP-PLYP-D3(BJ)": 2.86}, {"member": "e⁻ + Sn(SiMe3)Cl3 → Sn(SiMe3)Cl2 + Cl⁻ (X = Cl)", "ωB97M-V": 0.16, "PBE0-D3(BJ)": 0.15, "r²SCAN-D4": 0.09, "B2GP-PLYP-D3(BJ)": 0.16}], "agreement": {"margin": 0.05, "all methods": {"on_each_member's_sign": {"agree": 3, "disagree": 0}, "on_each_pair's_order": {"agree": 3, "disagree": 0}}, "PBE0-D3(BJ) against ωB97M-V": {"on_each_member's_sign": {"agree": 3, "disagree": 0}, "on_each_pair's_order": {"agree": 3, "disagree": 0}, "mean_difference": 0.0233, "mean_absolute_difference_as_percent_of_the_mean_size": 1.7, "mean_absolute_difference_in_changes_between_members_as_percent_of_their_mean_size": 2.6}, "r²SCAN-D4 against ωB97M-V": {"on_each_member's_sign": {"agree": 3, "disagree": 0}, "on_each_pair's_order": {"agree": 3, "disagree": 0}, "mean_difference": -0.0733, "mean_absolute_difference_as_percent_of_the_mean_size": 4.1, "mean_absolute_difference_in_changes_between_members_as_percent_of_their_mean_size": 3.4}, "B2GP-PLYP-D3(BJ) against ωB97M-V": {"on_each_member's_sign": {"agree": 3, "disagree": 0}, "on_each_pair's_order": {"agree": 3, "disagree": 0}, "mean_difference": 0.06, "mean_absolute_difference_as_percent_of_the_mean_size": 3.4, "mean_absolute_difference_in_changes_between_members_as_percent_of_their_mean_size": 6.0}}}, {"quantity": "the threshold at 0 K of dissociative ionisation, in eV", "methods_and_checks": ["A threshold is the least energy that an electron has to bring for the parts at rest, with no barrier or resonance calculated, and a negative one means that the step gives out energy. Single points in PySCF, in a triple-zeta basis with diffuse functions (quadruple zeta for CCSD(T)), on ωB97X-D3(BJ) structures, with a shared spin–orbit shift and, unless the value is vertical, zero-point energy. A member may never have been made. Each ion has the lowest form that any start reached. Other isomers weren't searched for, and may lie lower. The check that follows covers only the members that are marked as within it. On 16 measured thresholds of dissociative ionisation (of halomethanes, three hydrides and three carbonyls), ωB97M-V is off by a mean of 0.25 eV (2.1%), which passes the limit of 3% that was set beforehand, as do its trends."], "members": [{"member": "e⁻ + SnH3(SiMe3) → SnH2(SiMe3)⁺ + H + 2 e⁻ (X = H)", "ωB97M-V": 9.7, "PBE0-D3(BJ)": 9.62, "r²SCAN-D4": 9.74, "B2GP-PLYP-D3(BJ)": 9.62, "CCSD(T)": 9.81}, {"member": "e⁻ + SnMe3(SiMe3) → SnMe2(SiMe3)⁺ + CH3 + 2 e⁻ (X = Me)", "ωB97M-V": 8.84, "PBE0-D3(BJ)": 8.73, "r²SCAN-D4": 8.63, "B2GP-PLYP-D3(BJ)": 8.76}, {"member": "e⁻ + Sn(SiMe3)Cl3 → Sn(SiMe3)Cl2⁺ + Cl + 2 e⁻ (X = Cl)", "ωB97M-V": 10.69, "PBE0-D3(BJ)": 10.64, "r²SCAN-D4": 10.69, "B2GP-PLYP-D3(BJ)": 10.62}], "agreement": {"margin": 0.05, "all methods": {"on_each_member's_sign": {"agree": 3, "disagree": 0}, "on_each_pair's_order": {"agree": 3, "disagree": 0}}, "PBE0-D3(BJ) against ωB97M-V": {"on_each_member's_sign": {"agree": 3, "disagree": 0}, "on_each_pair's_order": {"agree": 3, "disagree": 0}, "mean_difference": -0.08, "mean_absolute_difference_as_percent_of_the_mean_size": 0.8, "mean_absolute_difference_in_changes_between_members_as_percent_of_their_mean_size": 3.2}, "r²SCAN-D4 against ωB97M-V": {"on_each_member's_sign": {"agree": 3, "disagree": 0}, "on_each_pair's_order": {"agree": 3, "disagree": 0}, "mean_difference": -0.0567, "mean_absolute_difference_as_percent_of_the_mean_size": 0.9, "mean_absolute_difference_in_changes_between_members_as_percent_of_their_mean_size": 13.5}, "B2GP-PLYP-D3(BJ) against ωB97M-V": {"on_each_member's_sign": {"agree": 3, "disagree": 0}, "on_each_pair's_order": {"agree": 3, "disagree": 0}, "mean_difference": -0.0767, "mean_absolute_difference_as_percent_of_the_mean_size": 0.8, "mean_absolute_difference_in_changes_between_members_as_percent_of_their_mean_size": 0.5}}}, {"quantity": "the threshold at 0 K of dissociative attachment, with the electron on what remains, in eV", "methods_and_checks": ["A threshold is the least energy that an electron has to bring for the parts at rest, with no barrier or resonance calculated, and a negative one means that the step gives out energy. Single points in PySCF, in a triple-zeta basis with diffuse functions (quadruple zeta for CCSD(T)), on ωB97X-D3(BJ) structures, with a shared spin–orbit shift and, unless the value is vertical, zero-point energy. A member may never have been made. Each ion has the lowest form that any start reached. Other isomers weren't searched for, and may lie lower. Thresholds of attachment aren't checked against measurements."], "members": [{"member": "e⁻ + SnH3(SiMe3) → SnH2(SiMe3)⁻ + H (X = H)", "ωB97M-V": 1.27, "PBE0-D3(BJ)": 1.21, "r²SCAN-D4": 1.19, "B2GP-PLYP-D3(BJ)": 1.21, "CCSD(T)": 1.2}, {"member": "e⁻ + SnMe3(SiMe3) → SnMe2(SiMe3)⁻ + CH3 (X = Me)", "ωB97M-V": 1.26, "PBE0-D3(BJ)": 1.25, "r²SCAN-D4": 1.03, "B2GP-PLYP-D3(BJ)": 1.19}, {"member": "e⁻ + Sn(SiMe3)Cl3 → Sn(SiMe3)Cl2⁻ + Cl (X = Cl)", "ωB97M-V": 0.94, "PBE0-D3(BJ)": 0.99, "r²SCAN-D4": 1.01, "B2GP-PLYP-D3(BJ)": 0.89}], "agreement": {"margin": 0.05, "all methods": {"on_each_member's_sign": {"agree": 3, "disagree": 0}, "on_each_pair's_order": {"agree": 1, "disagree": 0, "too_close_to_tell": 2}}, "PBE0-D3(BJ) against ωB97M-V": {"on_each_member's_sign": {"agree": 3, "disagree": 0}, "on_each_pair's_order": {"agree": 2, "disagree": 0, "too_close_to_tell": 1}, "mean_difference": -0.00667, "mean_absolute_difference_as_percent_of_the_mean_size": 3.5, "mean_absolute_difference_in_changes_between_members_as_percent_of_their_mean_size": 33.3}, "r²SCAN-D4 against ωB97M-V": {"on_each_member's_sign": {"agree": 3, "disagree": 0}, "on_each_pair's_order": {"agree": 1, "disagree": 0, "too_close_to_tell": 2}, "mean_difference": -0.08, "mean_absolute_difference_as_percent_of_the_mean_size": 11.0, "mean_absolute_difference_in_changes_between_members_as_percent_of_their_mean_size": 90.9}, "B2GP-PLYP-D3(BJ) against ωB97M-V": {"on_each_member's_sign": {"agree": 3, "disagree": 0}, "on_each_pair's_order": {"agree": 2, "disagree": 0, "too_close_to_tell": 1}, "mean_difference": -0.06, "mean_absolute_difference_as_percent_of_the_mean_size": 5.2, "mean_absolute_difference_in_changes_between_members_as_percent_of_their_mean_size": 6.1}}}]}